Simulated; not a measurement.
{"formula": "Ca3Ge3V2O12", "space_group": "P-1", "property": "magnetic ground state among collinear orders", "method": {"name": "r²SCAN+U (U = 1 eV on V)", "program": "dft", "known_error": "On oxides and halides with a U in our tests, it told rightly whether a magnet has a net moment or is an antiferromagnet in 158 of 184, missed measured ordered moments by 0.3 μB on average, and gave an order to 10 of 11 that really have none. Its competing phases and elements may have used any of our builds. Put on one zero, their energies agreed within 0.13 meV per atom in nine of ten, but about one magnetic run in fifty ended in another state."}, "notes": ["The moments are spins alone, and a site's is that within a sphere whose radius is about 0.4 of its atom's shortest bond.", "A label such as V6 counts that element's sites, in the structure's order.", "In our tests on oxides, the gap in r²SCAN with a U missed measured ones by 0.5 eV on average, and was about as often too wide as too narrow.", "With a U, an order of the d orbitals can distort a crystal far more than it really does."], "caution": "Some of these results are doubtful; see the notes after them.", "structure": {"cell": {"a": 10.672, "b": 10.686, "c": 10.694, "alpha": 109.36, "beta": 109.54, "gamma": 109.45}, "sites": [["Ca", "2i", 0.1238, 0.2473, 0.3736], ["Ca", "2i", 0.1237, 0.375, 0.7495], ["Ca", "2i", 0.2503, 0.8739, 0.6253], ["Ca", "2i", 0.2514, 0.3759, 0.1256], ["Ca", "2i", 0.3754, 0.75, 0.1255], ["Ca", "2i", 0.3762, 0.126, 0.2513], ["Ge", "2i", 0.1247, 0.7498, 0.8753], ["Ge", "2i", 0.125, 0.8757, 0.251], ["Ge", "2i", 0.2503, 0.1247, 0.8753], ["Ge", "2i", 0.2498, 0.6252, 0.3752], ["Ge", "2i", 0.3751, 0.6248, 0.7496], ["Ge", "2i", 0.3757, 0.2502, 0.625], ["V", "1a", 0, 0, 0], ["V", "1b", 0, 0, 0.5], ["V", "1c", 0, 0.5, 0], ["V", "1d", 0.5, 0, 0], ["V", "1e", 0.5, 0.5, 0], ["V", "1f", 0.5, 0, 0.5], ["V", "1g", 0, 0.5, 0.5], ["V", "1h", 0.5, 0.5, 0.5], ["O", "2i", 0.0166, 0.2019, 0.1178], ["O", "2i", 0.0176, 0.3117, 0.8977], ["O", "2i", 0.0835, 0.701, 0.6858], ["O", "2i", 0.0847, 0.8834, 0.4003], ["O", "2i", 0.1002, 0.6191, 0.413], ["O", "2i", 0.1022, 0.9819, 0.688], ["O", "2i", 0.1183, 0.6016, 0.9168], ["O", "2i", 0.1206, 0.019, 0.2063], ["O", "2i", 0.1855, 0.4828, 0.6009], ["O", "2i", 0.1861, 0.2026, 0.5846], ["O", "2i", 0.2021, 0.1177, 0.0167], ["O", "2i", 0.202, 0.5839, 0.1855], ["O", "2i", 0.2966, 0.4826, 0.3816], ["O", "2i", 0.2985, 0.3141, 0.9159], ["O", "2i", 0.314, 0.8989, 0.0166], ["O", "2i", 0.3144, 0.9145, 0.2979], ["O", "2i", 0.3813, 0.5837, 0.8984], ["O", "2i", 0.3822, 0.2985, 0.4835], ["O", "2i", 0.4004, 0.0854, 0.8833], ["O", "2i", 0.3997, 0.8121, 0.5178], ["O", "2i", 0.4128, 0.8122, 0.795], ["O", "2i", 0.4146, 0.1001, 0.6168], ["O", "2i", 0.4816, 0.3811, 0.2944], ["O", "2i", 0.4818, 0.6022, 0.1873]], "relaxed_in": "r²SCAN+U (U = 1 eV on V)", "starting_structure": "a calculated one from the Materials Project"}, "values": {"magnetic_order": "ferrimagnetic", "kind_of_order_is_decided_in_this_method": true, "net_moment_μB_per_formula_unit": 0.0, "site_moments_μB": {"V6": 1.55, "V2": -1.55, "V1": 1.55, "V3": -1.55, "V7": 1.55, "V4": -1.55, "V5": 1.55, "V8": -1.55}, "list_of_orders": [{"order": "the ground state's order (spins opposed in all of the V2–V6 pairs at 5.34 Å, all of the V1–V4 pairs at 5.34 Å, all of the V7–V8 pairs at 5.34 Å and all of the V6–V8 pairs at 5.34 Å)", "energy_meV_per_magnetic_atom": -1.7}, {"order": "spins opposed in all of the V2–V6 pairs at 5.34 Å, all of the V1–V4 pairs at 5.34 Å, none of the V7–V8 pairs at 5.34 Å and none of the V6–V8 pairs at 5.34 Å", "energy_meV_per_magnetic_atom": -1.2}, {"order": "spins opposed in all of the V2–V6 pairs at 5.34 Å, none of the V1–V4 pairs at 5.34 Å, all of the V7–V8 pairs at 5.34 Å and all of the V6–V8 pairs at 5.34 Å", "energy_meV_per_magnetic_atom": -1.2}, {"order": "parallel spins", "energy_meV_per_magnetic_atom": 0}]}, "ground_state": {"method": "r²SCAN+U", "program": "dft", "energy_above_hull_meV_per_atom": 0}, "notes_on_the_results": {"notes": ["By their coarse meshes of k-points, the list's energies can be several meV off.", "The crystal's structure is within 0.1 Å of space group Ia-3d.", "The crystal's relaxation began in space group Ia-3d with 80 atoms in the primitive cell, and didn't keep that symmetry.", "Its opposed V moments are equal, as in an antiferromagnet, and it counts as ferrimagnetic only because no symmetry relates their sites. Spins are opposed in all of the V1–V4 pairs at 5.34 Å and in all of the V2–V6 pairs at 5.34 Å.", "This is the lowest state found from 53 collinear starts. The list's distances and energies, per V, are from rougher runs with fewer k-points, on the structure relaxed from parallel spins. With the two compared states relaxed and with the full k-points, this state lies 1.7 meV per V below parallel spins. The list leaves out further states, from −1.1 up.", "The electrons with a U may settle in several states, and this is the lowest that a search found in this cell. The orbitals with a U have less symmetry than the starting structure, and the atoms were free to follow. A run that starts from free atoms' orbitals, with high parallel spins, ends instead in a metal. That lies 36 meV per atom above the lowest state that a search of the orbitals finds, with both on a starting guess that a learned potential had relaxed and DFT hadn't."]}}